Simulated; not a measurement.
{"formula": "Mg3Co2Al7", "space_group": "C2/c", "property": "Bader charges", "method": {"name": "r²SCAN, with Bader's analysis of the density", "program": "our DFT code", "known_error": "In our tests on over 100 crystals, our DFT code's and VASP's mean charges of an element differed by 0.01 e in the median, and by about 0.3 e at most, in perchlorates, where our DFT code's match a calculation with all the electrons."}, "notes": ["Sites are numbered by element in the order of the structure's list, and are given only where an element's atoms differ by 0.05 e or more.", "A Bader charge is not an oxidation state: in a salt it's usually smaller, and in an alloy it also counts how the atoms share the space.", "Our own script averages the atoms' charges, and gives any maximum of the density on a bond between two like atoms of a non-metal or metalloid to those atoms.", "Electrons between the atoms, as in an electride, count as an atom's unless the density has a maximum there.", "The remaining notes are on the crystal's structure and ground state.", "r²SCAN puts the magnetic metals Cr, Fe and Co too low in energy beside many of their compounds, so one that has been made can seem unstable, most of all where that element is among its competing phases."], "values": {"mean_charges_e": {"Mg": 1.55, "Co": -4.15, "Al": 0.52}, "charges_of_unlike_sites_e": {"Al1": 1.37, "Al2": 0.59, "Al3": 0.6, "Al4": -0.06}, "mean_basin_volumes_Å3": {"Mg": 6.6, "Co": 33.3, "Al": 16.4}}, "structure": {"cell": {"a": 9.061, "b": 9.386, "c": 9.468, "beta": 94.38}, "sites": [["Mg", "4e", 0, 0.1579, 0.25], ["Mg", "8f", 0.2132, 0.4425, 0.3054], ["Co", "8f", 0.2432, 0.2762, 0.8523], ["Al", "4e", 0, 0.7477, 0.25], ["Al", "8f", 0.08, 0.3769, 0.0161], ["Al", "8f", 0.1173, 0.0821, 0.97], ["Al", "8f", 0.216, 0.3413, 0.5992]], "relaxed_in": "r²SCAN", "starting_structure": "a guess, made by putting other elements into another crystal's structure, and relaxing or resizing it with learned potentials"}, "ground_state": {"method": "r²SCAN", "program": "our DFT code", "energy_above_hull_meV_per_atom": 66, "magnetic_order": "none"}, "run_times": {"this_property": ["Our DFT code, r²SCAN single point with Bader charges (24 atoms, 240 k-points): 38 s on 16 vCPUs (AMD EPYC)."]}}